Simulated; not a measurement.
{"formula": "Hf3Co8Ga", "space_group": "R3m", "property": "orbital make-up of the electronic states", "method": {"name": "r²SCAN, with Löwdin's projections of the states", "program": "our DFT code", "known_error": "In our tests on 61 crystals, our DFT code and VASP agreed within 0.05 eV on a centre and 1 point on a share nine times in ten, but another choice of orbitals often changes a share by 10 to 60% of itself, and typically moves a centre by 0.1 eV, or by 0.3 for an early metal's d and 0.7 for a metal's p."}, "notes": ["Our DFT code projects the states on free atoms' orbitals, made orthogonal by Löwdin's method, and our own script averages over energy, so counts and shares are approximate.", "A shell's centre is the mean energy of the middle 80% of its filled states, over all its element's atoms, and its marks are the means around their 10% and 90% points. Its count includes its share of the bonds, so a formally empty shell has one too.", "Energies are from the Fermi level, and states are counted down to −12 eV, or −17 for Hf 5d, Ga 4s and Ga 4p. A shell may have gaps between its marks, so its centre is a mean and needn't be a level. Weight in a distant band can pull a mark far out, and the centre too.", "Densities of states are of both spins, and are converged to about 5%, except beside narrow peaks and in dips. Those at the Fermi level are averaged over about 0.1 eV, so beside a steep edge they take in its tail.", "The rest of the states lies in shells that aren't named, such as most elements' outer s, or in no orbital, as between the atoms. Most metals' empty p shells aren't projected on, so their neighbours' counts and shares take in part of that weight.", "These states are calculated without spin–orbit coupling, which would split Hf 5d.", "The remaining notes are on the crystal's structure and ground state.", "r²SCAN puts the magnetic metals Cr, Fe and Co too low in energy beside many of their compounds, so one that has been made can seem unstable, most of all where that element is among its competing phases.", "r²SCAN can give a metal moments that are too large, or that the real one lacks, and can choose the wrong order."], "structure": {"cell": {"a": 4.826, "c": 23.633}, "sites": [["Hf", "3a", 0, 0, 0], ["Hf", "3a", 0, 0, 0.1274], ["Hf", "3a", 0, 0, 0.5096], ["Co", "3a", 0, 0, 0.3168], ["Co", "3a", 0, 0, 0.8166], ["Co", "9b", 0.1662, 0.8338, 0.3996], ["Co", "9b", 0.1659, 0.8341, 0.8997], ["Ga", "3a", 0, 0, 0.6327]], "relaxed_in": "r²SCAN", "starting_structure": "a calculated one from the Alexandria database"}, "values": {"filled_shells": {"Hf 5d": {"electrons_per_atom": 3.2, "centre_eV": -2.86, "lower_mark_eV": -5.3, "upper_mark_eV": -0.8}, "Co 3d": {"electrons_per_atom": 7.8, "centre_eV": -2.51, "lower_mark_eV": -4.3, "upper_mark_eV": -0.7}, "Ga 4s": {"electrons_per_atom": 1.2, "centre_eV": -7.4, "lower_mark_eV": -9.2, "upper_mark_eV": -2.6}, "Ga 4p": {"electrons_per_atom": 2.6, "centre_eV": -3.84, "lower_mark_eV": -6.4, "upper_mark_eV": -1.0}}, "states_at_the_fermi_level_per_eV_per_atom": 0.87, "mean_states_per_eV_per_atom_in_ranges_from_the_fermi_level": {"−1.5 to 0 eV": 0.91, "−0.3 to 0 eV": 1.04, "0 to 0.3 eV": 0.53, "0 to 1.5 eV": 0.93}, "shares_at_the_fermi_level_percent": {"Co 3d": 76, "Hf 5d": 12, "Ga 4p": 3, "the rest": 9}, "states_at_the_fermi_level_per_eV_per_atom_of_its_element": {"Hf 5d": 0.41, "Co 3d": 0.99, "Ga 4s": 0.046, "Ga 4p": 0.3}}, "ground_state": {"method": "r²SCAN", "program": "our DFT code", "energy_above_hull_meV_per_atom": 58, "magnetic_order": "ferromagnetic"}, "notes_on_the_results": {"notes": ["Within 1.5 eV of the Fermi level the density of states, per eV and atom and averaged over about 0.1 eV, is highest (1.40) at +0.80 eV. Within 1.5 eV of the Fermi level it is lowest (0.38) at +0.25 eV."]}, "run_times": {"this_property": ["Our DFT code, r²SCAN single point with density of states (12 atoms, 9×9×9 k-mesh, 16×16×16 k-mesh for the density of states, spin-polarised): 4.0 min on 16 vCPUs (AMD EPYC)."]}}